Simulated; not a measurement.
{"formula": "Y2P", "space_group": "R-3m", "property": "electric field gradients and quadrupole couplings", "method": {"name": "r²SCAN+rVV10", "program": "dft", "known_error": "In our tests on 74 crystals, 83 quadrupole couplings of various elements lay typically 10% from the measured ones, and within 25% four times in five, though small ones can be far off."}, "notes": ["The gradients are for atoms at rest. Vzz is the tensor's principal value of largest size."], "caution": "Some of these results are doubtful; see the notes after them.", "values": {"sites": {"Y": {"Vzz_1e21_V_per_m2": -1.12, "asymmetry": 0.0}, "P": {"Vzz_1e21_V_per_m2": 1.96, "asymmetry": 0.0, "Vzz_axis": "along c"}}}, "structure": {"cell": {"a": 3.913, "c": 18.639}, "sites": [["Y", "6c", 0, 0, 0.2488], ["P", "3a", 0, 0, 0]], "relaxed_in": "r²SCAN+rVV10", "starting_structure": "a calculated one from the Alexandria database"}, "ground_state": {"method": "r²SCAN+rVV10", "program": "dft", "energy_above_hull_meV_per_atom": 67, "magnetic_order": "none"}, "notes_on_the_results": {"notes": ["By Löwdin's projections, P's p orbital along the axis of Vzz holds 1.32 electrons, and the two across it 1.35 each on average. These counts move charge from anions to cations, so they compare only between sites with like neighbours, and to about 0.03 electron. In our tests an imbalance of under 0.2 electron followed the gradient poorly.", "At Y, a coarser mesh of k-points may change the gradient by up to a quarter, or by 0.04 × 10²¹ V/m² where it is small."]}, "run_times": {"this_property": ["r²SCAN+rVV10 single point with electric field gradients, 2 runs (3 atoms): 6 s (5,324 k-points) and 11 s (13,500 k-points) on 16 vCPUs (AMD EPYC).", "r²SCAN+rVV10 single point (3 atoms, 2,916 k-points): 15 s on 4 vCPUs (AMD EPYC).", "Together these used 5.5 vCPU-minutes."]}}